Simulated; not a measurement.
{"formula": "Ba2Ca2Sb2F", "space_group": "I4/mmm", "property": "electric field gradients and quadrupole couplings", "method": {"name": "r²SCAN+rVV10", "program": "dft", "known_error": "In our tests on 74 crystals, none a known magnet or with a U, 83 quadrupole couplings lay typically 10% from the measured ones, but small ones can be far off, and in four salts with nearly degenerate d orbitals Fe's Mössbauer splittings were mostly 1.6 to 3 times too large."}, "notes": ["The gradients are for atoms at rest. Vzz is the tensor's principal value of largest size. A coupling is the size of eQVzz/h, for the isotope's tabulated quadrupole moment Q (Stone, IAEA, INDC(NDS)-0833, 2021).", "Spin–orbit coupling is left out, which can move the gradients at and beside Sb. In our tests it moved some heavy elements' by next to nothing, and Bi's in Bi₂Se₃ by over half.", "The gradients are those of the magnetic state, whose order, uneven filling of the orbitals or slight distortion can give a site a gradient or an asymmetry that the structure's symmetry forbids. Where it makes a site's atoms differ, the largest is given. An NQR line leaves out the hyperfine field of that order, which would split it.", "The remaining notes are on the crystal's structure and ground state.", "r²SCAN+rVV10 can give a metal moments that are too large, or that the real one lacks, and can choose the wrong order."], "caution": "Some of these results are doubtful; see the notes after them.", "values": {"sites": {"Ba": {"Vzz_1e21_V_per_m2": 7.35, "asymmetry": 0.0, "isotope": "137Ba", "quadrupole_coupling_size_MHz": 42.0, "highest_NQR_line_MHz": 21.0}, "Ca": {"Vzz_1e21_V_per_m2": 2.36, "asymmetry": 0.07, "isotope": "43Ca", "quadrupole_coupling_size_MHz": 2.32, "highest_NQR_line_MHz": 0.498}, "Sb": {"Vzz_1e21_V_per_m2": -0.29, "asymmetry": 0.0, "Vzz_axis": "along c (towards a neighbouring Ba)", "isotope": "121Sb", "quadrupole_coupling_size_MHz": 3.86, "highest_NQR_line_MHz": 1.16}, "F": {"Vzz_1e21_V_per_m2": -1.68, "asymmetry": 0.0}}}, "structure": {"cell": {"a": 4.865, "c": 18.109}, "sites": [["Ba", "4e", 0, 0, 0.1794], ["Ca", "4c", 0, 0.5, 0], ["Sb", "4e", 0, 0, 0.3803], ["F", "2a", 0, 0, 0]], "relaxed_in": "r²SCAN+rVV10", "starting_structure": "a guess, made by putting other elements into another crystal's structure, and relaxing or resizing it with learned potentials"}, "ground_state": {"method": "r²SCAN+rVV10", "program": "dft", "energy_above_hull_meV_per_atom": 21, "magnetic_order": "ferromagnetic", "kind_of_order_is_decided_in_this_method": false}, "notes_on_the_results": {"notes": ["By Löwdin's projections, Sb's p orbital along the axis of Vzz holds 1.36 electrons, and the two across it 1.36 each on average. These counts move charge from anions to cations, so they compare only between sites with like neighbours, and to about 0.03 electron. In our tests an imbalance of under 0.2 electron followed the gradient poorly.", "At Ba, Ca and F, a coarser mesh of k-points may change the gradient by up to a quarter, or by 0.04 × 10²¹ V/m² where it is small."]}, "run_times": {"this_property": ["r²SCAN+rVV10 single point with electric field gradients, 2 runs (7 atoms, spin-polarised): 40 s (1,125 k-points) and 43 s (1,944 k-points) on 16 vCPUs (AMD EPYC).", "r²SCAN+rVV10 single point (7 atoms, 392 k-points, spin-polarised): 24 s on 16 vCPUs (AMD EPYC).", "Together these used 29 vCPU-minutes."]}}